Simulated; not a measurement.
{"formula": "Pd4Pt3Cu", "space_group": "C2/m", "property": "Bader charges", "method": {"name": "r²SCAN, with Bader's analysis of the density", "program": "our DFT code", "known_error": "In our tests on over 100 crystals, our DFT code's and VASP's mean charges of an element differed by 0.01 e in the median, and by about 0.3 e at most, in perchlorates, where our DFT code's match a calculation with all the electrons."}, "notes": ["Sites are numbered by element in the order of the structure's list, and are given only where an element's atoms differ by 0.05 e or more.", "A Bader charge is not an oxidation state: in a salt it's usually smaller, and in an alloy it also counts how the atoms share the space.", "Our own script averages the atoms' charges, and gives any maximum of the density on a bond between two like atoms of a non-metal or metalloid to those atoms.", "Electrons between the atoms, as in an electride, count as an atom's unless the density has a maximum there.", "The values leave out spin–orbit coupling."], "caution": "The crystal's structure or ground state is in some doubt; see the notes after the results.", "structure": {"cell": {"a": 8.706, "b": 3.88, "c": 7.785, "beta": 116.62}, "sites": [["Pd", "4i", 0.246, 0, 0.8686], ["Pd", "4i", 0.2532, 0, 0.3802], ["Pt", "2a", 0, 0, 0], ["Pt", "4i", 0.4996, 0, 0.7474], ["Cu", "2c", 0, 0, 0.5]], "relaxed_in": "r²SCAN", "starting_structure": "a calculated one from the Alexandria database"}, "values": {"mean_charges_e": {"Pd": 0.06, "Pt": -0.2, "Cu": 0.35}, "charges_of_unlike_sites_e": {"Pd1": 0.09, "Pd2": 0.03, "Pt1": -0.14, "Pt2": -0.23}, "mean_basin_volumes_Å3": {"Pd": 14.3, "Pt": 16.5, "Cu": 10.9}}, "ground_state": {"method": "r²SCAN", "program": "our DFT code", "energy_above_hull_meV_per_atom": 29, "magnetic_order": "ferromagnetic", "kind_of_order_is_decided_in_this_method": false}, "notes_on_the_results": {"notes": ["The remaining notes are on the crystal's structure and ground state.", "The magnetic order is undecided, since the lowest states are too close to rank with confidence. DFT often gives a metal weak moments that the real one lacks, so this one's may not be real.", "The moments vanish in a run with spin–orbit coupling, so the magnetic order that is given may exist only without it."]}, "run_times": {"this_property": ["Our DFT code, r²SCAN single point with Bader charges (8 atoms, 810 k-points, spin-polarised): 54 s on 16 vCPUs (AMD EPYC)."]}}